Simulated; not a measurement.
{"material": "Rh(111) on LaAlO₃(10−10) (rhombohedral perovskite structure)", "family": "metal films on oxides and halides", "design": {"metal": "Rh(111)", "substrate": "LaAlO3(10-10)"}, "interface": "Rh(111) on LaAlO₃(10−10) (rhombohedral perovskite structure)", "metal_structure": "fcc", "model": "A clean film on a clean face, at 0 K. It is strained to a common cell with at least six of its atoms to a layer, and never to a smaller one or a multiple of that, even where the two lattices match, so it usually meets the face at many different sites. The work of adhesion is the work to part them, or twice the metal's surface energy if that is less. The contact angle follows from it by the Young–Dupré equation.", "method": "r²SCAN+rVV10 with PAW at 450 eV, in the DFT code. The learned potential PET-MAD searched for the face's reconstruction and the film's placing, and DFT relaxed the lowest that it found, with the ceramic's lower half held and the film's outer layers rigid. There is no dipole correction. Each material's crystal and surface energy, and an insulator's band edges, were calculated once beforehand, and aren't among this design's timed runs.", "check_against_measurements": {"summary": "The work of adhesion was compared with published wetting, mostly read at second hand (Harding 1970, Ogino 1973, Li 1992, Gladkikh 2015, and others). Nearly all is of liquid drops, whose works were divided by 0.78, the median ratio of the liquids' measured tensions to the calculated surface energies. On 46 pairs, changes were 0.73 J/m² off, against 0.84 for predicting none, but changes of substrate alone were no better than predicting none, and Fe, Co and Ni on silica came out about 1 J/m² too low. So the least change is supported only for a change of metal. A single contact angle, fitted to all pairs, does better, at 0.60. Pairs that reacted in the laboratory were left out, though some are allowed here, such as Ti on MgO. The angle was not scored, and the height and the barrier are unchecked. Three pairs that were found later, on Y₂O₃ and BaTiO₃, were missed by 0.4 to 0.6 J/m², and leave those figures nearly as they are. Only 16 of the listed crystals were compared, so the rest are unchecked, as are films of Sb, Bi and compounds.", "properties": {"work of adhesion": {"bar": "missed, with an error in a change of 0.73 J/m² where at most 0.45 was allowed, and 73% of signs right where 80% were needed", "least_change_taken_as_resolved": "0.8 J/m²"}}, "failed": {"a work of adhesion's change between two substrates": "an error in a change of 0.68 J/m², against a bar of 0.45 and 0.60 for predicting no change"}}, "known_limit": "The work to part is the strained film's, while the metal's surface energy is the unstrained one. The contact angle, the cap on the work of adhesion and any interface energy therefore mix the two, and may be biased where the strain changes the film's area by over 5%, as it does in this cell. The size of that bias wasn't calculated.", "work_of_adhesion_J_per_m2": 1.35, "work_to_part_J_per_m2": 1.35, "work_to_part_before_sides_relax_J_per_m2": 2.14, "work_to_part_by_PET_MAD_J_per_m2": 0.91, "contact_angle_degrees": 120, "metal_surface_energy_J_per_m2": 2.67, "ceramic_surface_energy_mean_of_both_faces_J_per_m2": 1.86, "first_layer_above_highest_ceramic_atom_angstrom": 1.75, "first_layer_to_nearest_ceramic_atom": {"Rh–O": {"least_angstrom": 2.02, "mean_angstrom": 2.66}, "Rh–La": {"least_angstrom": 2.77, "mean_angstrom": 3.41}, "Rh–Al": {"least_angstrom": 2.71, "mean_angstrom": 3.43}}, "in_the_top_angstrom_of_a_cell_of_the_bare_face": "2 O and 2 La", "area_angstrom2": 70.0, "film_principal_strains": [-0.0008, -0.0605], "angle_as_laid_between_film_shortest_in_plane_bond_and_face_shortest_repeat_degrees": 0.0, "k_mesh": [5, 2, 1], "electron_barrier_with_HSE06_edges_eV": 2.44, "ceramic_HSE06_gap_on_its_mesh_eV": 5.29, "barrier_range_over_the_middle_atoms_eV": 0.48, "barrier_definition": "The bulk's HSE06 conduction edge, lined up on the electrostatic potential at the slab's middle atoms, less the slab's r²SCAN+rVV10 Fermi level. The range is the span of those atoms' line-ups. That span is between single sites of a thin, relaxed slab, and isn't the mean's error. In 173 test designs the innermost atoms alone moved the mean by at most about 0.25 eV.", "bulk_HSE06_and_r2SCAN_edges_seconds_on_16_CPUs": 36, "crystals": ["LaAlO₃ is indexed in R-3c, with a = 5.353 Å, c = 13.077 Å, as DFT relaxed it. It started from the Crystallography Open Database's entry 1521190, which PET-MAD relaxed first."], "structure_relaxed_by_PET_MAD": {"cell_angstrom": [[-2.028, 4.954, 0.0], [-12.102, -4.954, 0.0], [0.0, 0.0, 28.866]], "elements": ["O", "O", "O", "La", "La", "Al", "Al", "O", "O", "O", "O", "O", "O", "La", "La", "Al", "Al", "O", "O", "O", "O", "O", "O", "La", "La", "Al", "Al", "O", "O", "O", "O", "O", "O", "La", "La", "Al", "Al", "O", "O", "O", "O", "O", "O", "La", "La", "Al", "Al", "O", "O", "O", "O", "O", "O", "La", "La", "Al", "Al", "O", "O", "O", "Rh", "Rh", "Rh", "Rh", "Rh", "Rh", "Rh", "Rh", "Rh", "Rh", "Rh", "Rh", "Rh", "Rh", "Rh", "Rh", "Rh", "Rh", "Rh", "Rh", "Rh", "Rh", "Rh", "Rh", "Rh", "Rh", "Rh", "Rh", "Rh", "Rh", "Rh", "Rh", "Rh", "Rh", "Rh", "Rh", "Rh", "Rh", "Rh", "Rh", "Rh", "Rh", "Rh", "Rh", "Rh", "Rh", "Rh", "Rh"], "positions_angstrom": [[-9.143, -3.412, 5.501], [-4.887, 3.45, 5.5], [-2.165, 1.704, 6.619], [-9.204, 1.975, 6.414], [-1.154, -0.43, 6.414], [-4.099, -1.662, 6.667], [-12.167, 0.79, 6.666], [-8.427, -0.256, 6.62], [-12.676, -0.862, 6.94], [-5.618, -0.837, 6.94], [-6.52, 1.701, 7.312], [-11.534, -3.302, 7.31], [-11.018, 1.032, 8.05], [-4.028, 1.285, 8.011], [-10.05, -1.262, 8.011], [-1.026, 2.49, 7.869], [-7.066, -0.016, 7.87], [-3.108, -1.03, 8.05], [-7.554, -1.738, 8.636], [-2.582, 3.373, 8.636], [-1.46, 0.888, 8.992], [-8.498, 0.82, 8.993], [-5.961, 0.223, 9.473], [-11.146, -4.558, 9.594], [-7.12, 2.866, 9.595], [-10.082, 1.654, 9.596], [-2.006, -0.817, 9.596], [-12.173, -1.861, 9.473], [-4.518, 2.408, 10.194], [-9.612, -2.408, 10.194], [-10.569, 0.054, 10.501], [-3.47, -0.015, 10.508], [-2.958, 4.361, 11.137], [-8.029, -0.409, 11.035], [-1.997, 2.091, 11.03], [-5.054, 0.833, 11.064], [-11.088, -1.654, 11.078], [-7.143, -2.709, 11.141], [-11.643, -3.342, 11.698], [-6.628, 1.658, 11.636], [-5.54, -0.772, 11.972], [-12.57, -0.825, 11.99], [-10.015, -1.513, 12.702], [-3.082, -1.202, 12.739], [-11.058, 1.216, 12.713], [-14.174, 0.022, 12.714], [-6.049, -2.503, 12.716], [-4.185, 1.481, 12.711], [-8.531, 0.724, 13.213], [-1.573, 0.918, 13.239], [-2.512, 3.358, 13.611], [-7.535, -1.693, 13.603], [-6.803, 2.659, 14.043], [-12.128, -1.989, 14.106], [-6.077, 0.38, 14.115], [-9.001, -0.757, 14.094], [-2.947, 1.687, 14.058], [-11.109, -4.221, 14.146], [-3.648, 0.21, 14.832], [-10.59, -0.157, 14.697], [-10.708, 0.354, 16.654], [-11.739, 2.808, 16.764], [-13.243, 0.735, 16.21], [-14.734, -1.264, 16.792], [-14.25, 3.248, 16.907], [-15.707, 1.184, 16.808], [-17.26, -0.858, 16.506], [-18.805, -2.916, 16.734], [-18.264, 1.606, 16.579], [-19.787, -0.472, 16.937], [-9.196, 2.437, 16.75], [-10.193, 4.871, 16.652], [-9.303, 0.935, 18.928], [-10.31, 3.418, 18.962], [-11.812, 1.33, 18.912], [-13.339, -0.689, 18.981], [-12.829, 3.827, 19.008], [-14.326, 1.74, 18.987], [-15.86, -0.305, 18.997], [-17.33, -2.346, 18.774], [-16.861, 2.172, 18.984], [-18.369, 0.117, 19.004], [-19.884, -1.964, 19.032], [-20.908, 0.559, 18.995], [-7.92, 1.502, 21.178], [-8.934, 3.979, 21.178], [-10.444, 1.915, 21.178], [-11.955, -0.149, 21.178], [-11.458, 4.392, 21.178], [-12.969, 2.328, 21.178], [-14.479, 0.264, 21.178], [-15.989, -1.801, 21.178], [-15.493, 2.741, 21.178], [-17.003, 0.676, 21.178], [-18.513, -1.388, 21.178], [-19.527, 1.089, 21.178], [-10.61, 0.401, 23.366], [-11.624, 2.878, 23.366], [-13.134, 0.814, 23.366], [-14.644, -1.25, 23.366], [-14.148, 3.291, 23.366], [-15.658, 1.227, 23.366], [-17.168, -0.837, 23.366], [-18.678, -2.902, 23.366], [-18.182, 1.64, 23.366], [-19.692, -0.424, 23.366], [-9.1, 2.466, 23.366], [-10.114, 4.943, 23.366]]}, "structure_relaxed_by_DFT": {"cell_angstrom": [[-2.028, 4.954, 0.0], [-12.102, -4.954, 0.0], [0.0, 0.0, 28.866]], "elements": ["O", "O", "O", "La", "La", "Al", "Al", "O", "O", "O", "O", "O", "O", "La", "La", "Al", "Al", "O", "O", "O", "O", "O", "O", "La", "La", "Al", "Al", "O", "O", "O", "O", "O", "O", "La", "La", "Al", "Al", "O", "O", "O", "O", "O", "O", "La", "La", "Al", "Al", "O", "O", "O", "O", "O", "O", "La", "La", "Al", "Al", "O", "O", "O", "Rh", "Rh", "Rh", "Rh", "Rh", "Rh", "Rh", "Rh", "Rh", "Rh", "Rh", "Rh", "Rh", "Rh", "Rh", "Rh", "Rh", "Rh", "Rh", "Rh", "Rh", "Rh", "Rh", "Rh", "Rh", "Rh", "Rh", "Rh", "Rh", "Rh", "Rh", "Rh", "Rh", "Rh", "Rh", "Rh", "Rh", "Rh", "Rh", "Rh", "Rh", "Rh", "Rh", "Rh", "Rh", "Rh", "Rh", "Rh"], "positions_angstrom": [[-9.143, -3.412, 5.501], [-4.887, 3.45, 5.5], [-2.165, 1.704, 6.619], [-9.204, 1.975, 6.414], [-1.154, -0.43, 6.414], [-4.099, -1.662, 6.667], [-12.167, 0.79, 6.666], [-8.427, -0.256, 6.62], [-12.676, -0.862, 6.94], [-5.618, -0.837, 6.94], [-6.52, 1.701, 7.312], [-11.534, -3.302, 7.31], [-11.018, 1.032, 8.05], [-4.028, 1.285, 8.011], [-10.05, -1.262, 8.011], [-1.026, 2.49, 7.869], [-7.066, -0.016, 7.87], [-3.108, -1.03, 8.05], [-7.554, -1.738, 8.636], [-2.582, 3.373, 8.636], [-1.46, 0.888, 8.992], [-8.498, 0.82, 8.993], [-5.961, 0.223, 9.473], [-11.146, -4.558, 9.594], [-7.12, 2.866, 9.595], [-10.082, 1.654, 9.596], [-2.006, -0.817, 9.596], [-12.173, -1.861, 9.473], [-4.518, 2.408, 10.194], [-9.612, -2.408, 10.194], [-10.566, 0.059, 10.503], [-3.466, -0.023, 10.516], [-2.969, 4.355, 11.14], [-8.054, -0.425, 11.04], [-2.01, 2.089, 11.03], [-5.046, 0.828, 11.065], [-11.096, -1.649, 11.065], [-7.13, -2.709, 11.134], [-11.659, -3.334, 11.694], [-6.612, 1.643, 11.69], [-5.5, -0.815, 11.977], [-12.581, -0.811, 11.963], [-10.011, -1.504, 12.683], [-3.042, -1.207, 12.729], [-11.073, 1.225, 12.708], [-14.172, 0.023, 12.712], [-6.056, -2.526, 12.723], [-4.172, 1.479, 12.692], [-8.544, 0.713, 13.201], [-1.593, 0.892, 13.216], [-2.528, 3.358, 13.591], [-7.539, -1.698, 13.582], [-6.837, 2.63, 14.163], [-12.126, -1.998, 14.052], [-6.08, 0.33, 14.056], [-9.02, -0.761, 14.102], [-2.938, 1.683, 14.051], [-11.13, -4.218, 14.141], [-3.679, 0.231, 14.833], [-10.624, -0.118, 14.642], [-10.714, 0.411, 16.589], [-11.735, 2.893, 16.63], [-13.236, 0.802, 16.239], [-14.752, -1.202, 16.649], [-14.259, 3.314, 16.795], [-15.735, 1.261, 16.668], [-17.284, -0.772, 16.591], [-18.845, -2.752, 16.318], [-18.308, 1.677, 16.463], [-19.836, -0.366, 16.795], [-9.223, 2.509, 16.664], [-10.231, 4.983, 16.621], [-9.355, 0.996, 18.845], [-10.363, 3.478, 18.851], [-11.877, 1.398, 18.787], [-13.392, -0.635, 18.854], [-12.884, 3.876, 18.903], [-14.391, 1.798, 18.873], [-15.913, -0.256, 18.875], [-17.413, -2.316, 18.672], [-16.918, 2.232, 18.842], [-18.434, 0.172, 18.902], [-19.936, -1.91, 18.878], [-20.963, 0.609, 18.872], [-7.97, 1.556, 21.065], [-8.984, 4.033, 21.065], [-10.494, 1.968, 21.065], [-12.004, -0.096, 21.065], [-11.508, 4.446, 21.065], [-13.018, 2.381, 21.065], [-14.528, 0.317, 21.065], [-16.038, -1.747, 21.065], [-15.542, 2.794, 21.065], [-17.052, 0.73, 21.065], [-18.563, -1.334, 21.065], [-19.577, 1.143, 21.065], [-10.66, 0.455, 23.252], [-11.674, 2.932, 23.252], [-13.184, 0.868, 23.252], [-14.694, -1.197, 23.252], [-14.198, 3.345, 23.252], [-15.708, 1.28, 23.252], [-17.218, -0.784, 23.252], [-18.728, -2.848, 23.252], [-18.232, 1.693, 23.252], [-19.742, -0.371, 23.252], [-9.15, 2.519, 23.252], [-10.164, 4.996, 23.252]]}, "run_times": ["search of a film's placings with PET-MAD (108 atoms): 105 s on 16 vCPUs (AMD EPYC).", "r²SCAN+rVV10 relaxation of a slab, 5 runs (48 to 108 atoms): 87 to 661 s each on 16 vCPUs (AMD EPYC, Intel Xeon).", "r²SCAN+rVV10 levels of a slab (108 atoms): 95 s on 16 vCPUs (Intel Xeon)."]}